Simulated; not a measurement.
{"film": "amorphous Zn₂SiO₄", "guest": "Al", "charge": "+1", "method": "Plane-wave PAW DFT in our DFT code, at Γ, in fixed periodic cells with one added atom of the guest. Many starts were proposed by a learned potential, and r²SCAN found every structure here, with a cutoff of 330 eV, coarse grids and a held total spin. Energies are single points at those structures, with a free spin and the program's search for lower electronic states, in r²SCAN, r²SCAN+rVV10 and PBEsol at 570 eV, and in HSE06 and DD-PBE0 at 510 eV. (The cutoffs are smooth, and the program's warnings quote their upper ends, 10% higher.) Another method may prefer another site, spin or path than r²SCAN's. DD-PBE0 is PBE0 with 1/ε∞ of exact exchange, here 0.32. A full shell with a wide gap was tested for a magnetic state only in r²SCAN. There is no spin–orbit coupling, and no thermal or zero-point term. A cell's highest filled and lowest empty Kohn–Sham levels are given where they lie at the guest, shifted for its images, which can put them outside the gap.", "cells": "The film is modelled by 5 periodic cells, with no surface, which were chosen from 8 for a low energy and a wide gap. They were quenched from the melt, with springs to keep hot anions from pairing: 5 by the learned potential NEP89, under 1 GPa, at a median of about 8 K/ps. The learned potential PET-MAD-S 1.6 then annealed each briefly and kept whichever of 320 or more local disturbances lowered it, and r²SCAN+rVV10 relaxed it to zero stress. This record uses 2 of them.", "check_against_measurements": "This film and charge haven't been checked. In the method's main check, which it missed, singly charged ions' barriers in SiO₂ and As₂Se₃ were about a quarter too low. Six looser comparisons were from 56% too low to 31% too high, and four disputed or doubtful measurements were missed by factors of 2 to 9.", "known_errors": "Cells' barriers scatter by a median 21% of their mean. A missed chain leaves a barrier too high, and a missed site too low. Searched twice as hard from another seed, 11 barriers under 2.8 eV moved by a mean of 7% (37% at worst). Higher ones are usually too high: 11 moved by a mean of 12% (39% at worst), mostly downwards. The RPA, at r²SCAN's structures, differed from 113 full shells' barriers by a mean of 4%, and VASP's r²SCAN from 14 barriers by 1%. In cells four times as large, 9 barriers at charge +1 moved by a mean of 1.4%, and 3 other saddles weren't found again. Real films have rarer and deeper traps, and other defects, than a few small cells do.", "film_alone": {"atoms_in_a_cell": {"O": 64, "Si": 16, "Zn": 32}, "density_g_per_cm3": 4.56, "r²SCAN_permittivity_at_Γ_as_a_median_of_three_cells": {"static": 9.92, "optical": 3.15}, "gap_at_Γ_eV": {"r²SCAN": 2.85, "r²SCAN+rVV10": 2.79, "PBEsol": 2.27, "HSE06": 4.15, "DD-PBE0": 5.62}}, "definitions": "A cell's barrier is the highest top on the lowest chain of hops found that takes the guest from its lowest site to a site at least 10 Å away, and counts from the lowest site. The search, in r²SCAN, pulled the guest from the low sites in many directions, ran elastic bands between some of them, converged the saddles that mattered, and relaxed to both sides of each. The other methods were run only at the first site and r²SCAN's one or two highest tops, so they can miss their own highest. It's that atom's own barrier, with no field and no other defect. The charge is the whole cell's, and the barrier has no correction for its images. The film's strain energy is that of its atoms as they stand, with the guest taken away, over the untouched film. Its lasting change compares the last site with the first, each emptied and relaxed. Two of the film's atoms count as bonded up to 0.33 Å over their covalent radii's sum, unless both are Si, Ge, B or P and they share two or more N, O or C neighbours. A bond is listed as broken or made only if their distance also changes by over 0.5 Å, and a metal's contacts with metals, Si or Ge aren't listed.", "this_charge's_mean_energy_over_the_stablest_at_mid-gap_eV": {"HSE06": 2.22}, "mean_barrier_eV": {"r²SCAN": 3.76, "r²SCAN+rVV10": 3.75, "PBEsol": 3.52, "HSE06": 3.89, "DD-PBE0": 4.03}, "methods_spread_percent_of_r²SCAN's": 14, "methods_agree_on_the_cells'_order": true, "rates": {"about": "log₁₀ of the rate a second of such a move, from each method's mean barrier, with an assumed prefactor of 10¹³ a second, no field, and the film and the charge unchanged. An error of 0.2 eV is 1.5 powers of ten at 400 °C.", "100 °C": {"r²SCAN": -37.8, "r²SCAN+rVV10": -37.6, "PBEsol": -34.5, "HSE06": -39.5, "DD-PBE0": -41.4, "r²SCAN's_slowest_and_fastest_cells": [-38.6, -37.0]}, "400 °C": {"r²SCAN": -15.2, "r²SCAN+rVV10": -15.1, "PBEsol": -13.4, "HSE06": -16.1, "DD-PBE0": -17.2, "r²SCAN's_slowest_and_fastest_cells": [-15.6, -14.7]}}, "by_cell": {"cell 1": {"search": "7 paths that a learned potential proposed, 293 pulls and 14 bands met 249 sites and 45 converged saddles, in 17,783 force calls, of which the last 5,121 gained little or nothing.", "barrier_eV": {"r²SCAN": 3.82, "r²SCAN+rVV10": 3.82, "PBEsol": 3.55, "HSE06": 4.07, "DD-PBE0": 4.24, "RPA on r²SCAN's orbitals, at Γ only, with a screening cutoff of 400 eV": 3.98}, "r²SCAN": {"lowest_site": {"film's_bonds_changed": {"broken": {"Zn–O": 14}, "made": {"Zn–O": 7}}, "neighbours_Å": "O 1.71, O 1.75, O 1.80, O 1.82", "guest's_Bader_charge_e": 2.59, "cell's_moment_μB": 0, "film's_strain_energy_eV": 8.05, "atoms_within_3.6_Å_of_the_guest_xyz": "O 0.57 -1.53 -0.50; O -0.70 0.70 -1.45; O 1.03 0.70 1.31; O -1.31 0.07 1.26; Si -0.20 0.56 2.45; O -0.80 2.69 0.13; Si -1.54 2.10 -1.18; O 2.22 0.07 -2.07; Si 0.54 -3.11 -0.13; Zn -0.82 -0.40 -3.07; Zn 2.89 0.41 1.83; Zn -2.25 2.04 1.67; O 0.14 -0.62 3.46; Zn 2.57 -1.85 -1.65"}, "highest_top": {"distance_from_the_lowest_site_Å": 7.0, "film's_bonds_changed_since_then": {"broken": {"Zn–O": 20}, "made": {"Zn–O": 19}}, "neighbours_Å": "O 1.77, O 1.80, O 1.80, O 1.98, O 2.26", "guest's_Bader_charge_e": 2.58, "cell's_moment_μB": 0, "film's_strain_energy_eV": 9.74}, "hops": [{"top_eV": 3.82, "neighbours_at_the_top_Å": "O 1.78, O 1.80, O 1.81, O 2.01, O 2.27", "next_site_eV": 1.79, "neighbours_there_Å": "O 1.77, O 1.81, O 1.85, O 1.95, O 1.97", "guest_moves_Å": 3.1, "film's_largest_move_Å": 2.2, "lesser_sites_passed": 11}, {"top_eV": 2.43, "neighbours_at_the_top_Å": "O 1.75, O 1.77, O 1.86, O 1.92", "next_site_eV": 1.93, "neighbours_there_Å": "O 1.79, O 1.79, O 1.87, O 1.98, O 2.00", "guest_moves_Å": 1.1, "film's_largest_move_Å": 1.3}, {"top_eV": 2.94, "neighbours_at_the_top_Å": "O 1.76, O 1.76, O 1.84, O 1.87, O 2.41", "next_site_eV": 1.14, "neighbours_there_Å": "O 1.74, O 1.76, O 1.77, O 1.77", "guest_moves_Å": 3.3, "film's_largest_move_Å": 2.6, "lesser_sites_passed": 7}, {"top_eV": 3.82, "neighbours_at_the_top_Å": "O 1.77, O 1.80, O 1.80, O 1.98, O 2.26", "next_site_eV": 2.58, "neighbours_there_Å": "O 1.80, O 1.82, O 1.84, O 1.86, Zn 2.55", "guest_moves_Å": 2.7, "film's_largest_move_Å": 1.8, "lesser_sites_passed": 1}, {"top_eV": 3.72, "neighbours_at_the_top_Å": "O 1.72, O 1.83, Zn 2.33, O 2.40", "next_site_eV": 2.68, "neighbours_there_Å": "O 1.74, O 1.85, O 1.86, Zn 2.49, Zn 2.62", "guest_moves_Å": 2.4, "film's_largest_move_Å": 1.7, "lesser_sites_passed": 3}, {"top_eV": 3.52, "neighbours_at_the_top_Å": "O 1.75, O 1.78, O 1.80, O 2.21, Zn 2.79", "next_site_eV": 3.34, "neighbours_there_Å": "O 1.81, O 1.82, O 1.93, O 1.94, O 2.01", "guest_moves_Å": 1.3, "film's_largest_move_Å": 0.9}], "film's_bonds_changed_at_the_end": {"broken": {"Zn–O": 26}, "made": {"Zn–O": 24}}, "lasting_change_in_the_film_eV": -0.31}}, "cell 2": {"search": "6 paths that a learned potential proposed, 275 pulls and 11 bands met 269 sites and 36 converged saddles, in 18,152 force calls, of which the last 2,096 gained little or nothing.", "barrier_eV": {"r²SCAN": 3.7, "r²SCAN+rVV10": 3.68, "PBEsol": 3.48, "HSE06": 3.71, "DD-PBE0": 3.81}, "r²SCAN": {"lowest_site": {"film's_bonds_changed": {"broken": {"Zn–O": 39}, "made": {"Zn–O": 39}}, "neighbours_Å": "O 1.72, O 1.73, O 1.80, O 1.85", "guest's_Bader_charge_e": 2.59, "cell's_moment_μB": 0, "film's_strain_energy_eV": 8.45, "atoms_within_3.6_Å_of_the_guest_xyz": "O 0.15 -0.41 -1.67; O -1.06 -1.01 0.91; O -0.82 1.60 0.13; O 1.74 0.31 0.56; O 1.34 -2.19 0.59; Si 2.51 -1.13 0.84; Si -1.17 2.23 1.62; Si 1.38 -0.65 -2.64; Zn -0.52 -2.66 1.62; Zn -1.29 2.40 -1.66; Zn -2.74 -0.57 1.67; Zn 2.93 1.57 -0.59; O 0.23 2.31 2.47; O -2.02 1.14 2.51; O 2.66 0.37 -2.29"}, "highest_top": {"distance_from_the_lowest_site_Å": 6.6, "film's_bonds_changed_since_then": {"broken": {"Zn–O": 27}, "made": {"Zn–O": 23}}, "neighbours_Å": "O 1.68, O 1.83, O 1.89, O 2.00", "guest's_Bader_charge_e": 2.59, "cell's_moment_μB": 0, "film's_strain_energy_eV": 10.07}, "hops": [{"top_eV": 2.41, "top_is": "the highest point of a pull or a band, as no saddle converged", "neighbours_at_the_top_Å": "O 1.70, O 1.72, O 1.80, O 1.98, O 2.36", "next_site_eV": 1.27, "neighbours_there_Å": "O 1.70, O 1.70, O 1.84, O 1.86", "guest_moves_Å": 2.5, "film's_largest_move_Å": 1.6, "lesser_sites_passed": 2}, {"top_eV": 2.4, "top_is": "the highest point of a pull or a band, as no saddle converged", "neighbours_at_the_top_Å": "O 1.74, O 1.79, O 1.89, O 1.89", "next_site_eV": 0.71, "neighbours_there_Å": "O 1.78, O 1.79, O 1.80, O 1.83", "guest_moves_Å": 0.1, "film's_largest_move_Å": 2.6, "lesser_sites_passed": 2}, {"top_eV": 2.87, "neighbours_at_the_top_Å": "O 1.76, O 1.76, O 1.82, O 2.35, Zn 2.82, Zn 2.92", "next_site_eV": 2.01, "neighbours_there_Å": "O 1.75, O 1.81, O 1.83, O 1.91, O 2.07", "guest_moves_Å": 2.4, "film's_largest_move_Å": 1.8, "lesser_sites_passed": 3}, {"top_eV": 3.17, "neighbours_at_the_top_Å": "O 1.73, O 1.82, O 1.83, O 2.03, O 2.25", "next_site_eV": 0.45, "neighbours_there_Å": "O 1.75, O 1.78, O 1.79, O 1.79", "guest_moves_Å": 3.2, "film's_largest_move_Å": 3.0, "lesser_sites_passed": 2}, {"top_eV": 3.7, "neighbours_at_the_top_Å": "O 1.68, O 1.83, O 1.89, O 2.00", "next_site_eV": 1.28, "neighbours_there_Å": "O 1.71, O 1.74, O 1.76, O 1.81", "guest_moves_Å": 3.4, "film's_largest_move_Å": 2.2, "lesser_sites_passed": 3}, {"top_eV": 3.2, "top_is": "the highest point of a pull or a band, as no saddle converged", "neighbours_at_the_top_Å": "O 1.80, O 1.85, O 1.88, O 1.90, O 1.91", "next_site_eV": 1.7, "neighbours_there_Å": "O 1.74, O 1.81, O 1.82, O 2.00, O 2.06", "guest_moves_Å": 3.6, "film's_largest_move_Å": 2.5, "lesser_sites_passed": 5}], "film's_bonds_changed_at_the_end": {"broken": {"Zn–O": 31}, "made": {"Zn–O": 29}}, "lasting_change_in_the_film_eV": -0.72}}}, "doubts": ["Some of these results are doubtful; see the notes after them."], "notes_on_the_results": {"doubts": ["At the lowest site in cell 1, in r²SCAN, r²SCAN+rVV10 and HSE06, an electron lies in the film, away from the guest."]}, "run_times": ["further relaxations at one charge, in r²SCAN at the searches' cutoff, in our DFT code, 2 runs (113 atoms): 1,090 to 1,509 s each on 8 vCPUs (AMD EPYC).", "a stretch of the search for hops, in r²SCAN at the searches' cutoff, in our DFT code, 13 runs (113 atoms): 2,622 to 7,944 s each on 8 vCPUs (AMD EPYC, Intel Xeon).", "searches for saddles and their ends with a learned potential, and not DFT, 4 runs (113 atoms): 541 to 896 s each on one shared H100.", "saddles from proposed paths, in r²SCAN at the searches' cutoff, in our DFT code, 2 runs (113 atoms): 4,535 to 5,860 s each on 8 vCPUs (AMD EPYC).", "single points in r²SCAN, with the search for lower states, in our DFT code, 8 runs (112 to 113 atoms): 95 to 844 s each on 8 vCPUs (AMD EPYC).", "single points in r²SCAN, then r²SCAN+rVV10, then PBEsol, with the search for lower states, in our DFT code, 5 runs (113 atoms): 55 to 97 s each on 8 vCPUs (AMD EPYC).", "single points in HSE06, then DD-PBE0, with the search for lower states, in our DFT code, 5 runs (113 atoms): 14 s each on one H200.", "relaxations of the film with the guest taken out, in r²SCAN at the searches' cutoff, in our DFT code, 2 runs (112 atoms): 402 to 728 s each on 4 vCPUs (AMD EPYC).", "single point with r²SCAN, then the RPA, in our DFT code, 3 runs (113 atoms): 31 to 36 s each on one H200."]}